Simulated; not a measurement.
{"formula": "Ba4PuN5", "space_group": "I4", "property": "refractive index and optical absorption", "method": {"name": "r²SCAN by independent particles, moved to HSE06's gap, without excitons, local fields, phonons or spin–orbit coupling", "program": "dft", "known_error": "In our test on PbTe, whose gap spin–orbit coupling nearly closes, this method falsely made it a solar cell of 28% efficiency."}, "notes": ["Spin–orbit coupling, which is left out, splits a partly filled f shell, and may change the gap and this spectrum markedly.", "The onsets share the error of HSE06's gap. We have no test on such magnets, and in our tests on four magnetic dioxides of actinides HSE06 missed the measured gap by 0.3 eV on average.", "The remaining notes are on the crystal's structure and ground state.", "A partly filled 5f shell has several states in r²SCAN, and a calculation can end in one that is up to 0.1 eV per atom above the lowest, with another gap and another ranking of the magnetic orders.", "r²SCAN puts the filled 5f levels of plutonium too high and the empty ones too low, so the real gap may be much wider than r²SCAN's.", "The ground state's two gaps alone don't show whether spin–orbit coupling has inverted the bands.", "With spin–orbit coupling a gap in r²SCAN is usually too narrow, unless the bands are inverted, so it needn't be nearer the real one than the gap without.", "r²SCAN can choose the wrong magnetic order, or give one to a crystal that really has none."], "caution": "Some of these results are doubtful; see the notes after them.", "structure": {"cell": {"a": 8.529, "c": 5.565}, "sites": [["Ba", "8c", 0.1027, 0.2948, 0], ["Pu", "2a", 0, 0, 0.4856], ["N", "2a", 0, 0, 0.0953], ["N", "8c", 0.0792, 0.2268, 0.5004]], "relaxed_in": "r²SCAN", "starting_structure": "a calculated one from the Alexandria database"}, "values": {"refractive_index_at_long_wavelengths": 2.68, "electronic_permittivity": 7.19, "refractive_index_at_589_nm": 3.27, "refractive_index_at_589_nm_by_polarisation": {"across c": 3.37, "along c": 3.05}, "birefringence_at_long_wavelengths": 0.23, "birefringence_at_589_nm": 0.329, "abbe_number": null, "onset_of_direct_absorption_at_1_per_μm_eV": 1.99, "onset_above_band_gap_eV": 0.27, "onset_of_direct_absorption_at_10_per_μm_eV": 2.32, "direct_absorption_at_589_nm_per_μm": 2.8, "efficiency_of_an_ideal_solar_cell_0.5_μm_thick_by_direct_absorption_percent": 20.4}, "ground_state": {"method": "r²SCAN", "program": "dft", "energy_above_hull_meV_per_atom": 30, "magnetic_order": "antiferromagnetic"}, "notes_on_the_results": {"notes": ["Spin–orbit coupling takes much of r²SCAN's gap, so this spectrum, which lacks it, may be far from the real one.", "Every transition is moved up by 0.88 eV, which makes the least direct gap 1.75 eV, as in HSE06. The band gap in HSE06 is 1.73 eV, and without phonons nothing is absorbed between the two.", "The transition across r²SCAN's least direct gap is forbidden or nearly so: its Kane energy 2|p|²/m is under 0.01 eV. The first transition at that point whose mean Kane energy is 1 eV or more lies 2.72 eV higher.", "The polarisations' onsets lie close together: their spread, from where one reaches 1 per μm to where all do, is 0.04 eV.", "Up to 9 eV, the mean ε₂, smoothed by 0.1 eV, has peaks of 5.3 at 2.6 eV and 7.1 at 5.1 eV.", "Light of 589 nm lies above the direct gap, so the index there is the real part of a complex one, which we haven't tested and which can change fast with the wavelength. The mean index rises by 0.1686 from 656 to 486 nm, for an Abbe number of 13.5, which doesn't count, since the crystal absorbs at or near those wavelengths.", "Sunlight (AM1.5G) offers 21.7 mA/cm² above the band gap of 1.73 eV, of which a film 500 nm thick on a mirror, with no reflection at its front, absorbs 15.6. With only the radiative loss of a perfect absorber with that gap, a film's efficiency would be 20.4%. That is as uncertain as the absorption near the edge.", "The shift exceeds the gap that it corrects, so the strength of the absorption near the edge is uncertain. Where that absorption is strong, the index is uncertain too, even at long wavelengths. In a magnet one shift for all transitions is crude, and those within an ion's own shell, which colour many such crystals, are missing. With Pu, spin–orbit coupling could lower the edge by anything from almost nothing to about 1.2 eV, and no value from this spectrum is corrected for that. If p, d or f levels of Pu form a band edge, spin–orbit coupling mixes them, which can brighten a weak or forbidden transition, though not one that parity forbids. r²SCAN misplaces the f levels of Pu, so the transitions from or to them are unreliable.", "The order of its spins splits polarisations that the given structure makes alike, so the spread of the onsets is unsure, and the birefringence may owe something to that order.", "The remaining notes are on the crystal's structure and ground state.", "The ground state's moments on plutonium are the spins alone, without the orbital moments that spin–orbit coupling brings. The real moments on plutonium, and their order, may be quite different, or they may vanish."]}, "run_times": {"this_property": ["HSE06 single point with band energies (20 atoms, 24 k-points, bands at 6 k-points, spin-polarised): 26 min on 16 vCPUs (Intel Xeon).", "PBEsol+U single point, 6 runs (20 atoms, 8 k-points, spin-polarised): 44 s to 1.9 min each on 4 vCPUs (Intel Xeon), summing to 8.7 min.", "PBEsol+U search for the lowest filling of the orbitals (20 atoms, 8 k-points, spin-polarised, light settings): 3.4 min on 4 vCPUs (Intel Xeon).", "HSE06 single point, with its SCF unconverged, 2 runs (20 atoms, 24 k-points, spin-polarised): 6.4 to 8.3 min each on 16 vCPUs (Intel Xeon).", "r²SCAN single point with independent-particle optics, 2 runs (20 atoms, 128 k-points, spin-polarised): 7.4 min (1 k-point for the optics, 93 empty bands) and 3.1 h (142 empty bands, k·p interpolation between the k-points) on 16 vCPUs (Intel Xeon).", "Together these used 63 vCPU-hours."]}}